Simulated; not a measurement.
{"material": "amorphous SiO₂/largely crystalline HfO₂ with an oxide layer of 50% Al and 50% Ho, at 10.9×10¹⁴ cations/cm²", "family": "thinner and thicker dipole layers between amorphous silica and largely crystalline hafnia", "design": {"dopant": "Al", "codopant": "Ho", "share": 50, "cations": 12}, "added_cations_1e14_per_cm2": {"Al": 5.44, "Ho": 5.44}, "method": "Learned potentials made this structure. NEP89 quenched the two films, and PET-MAD relaxed them, and then, with every mass set to 25 u, melted the middle of the stack at 5000 K, held it at 3200 K for 4.5 ps, cooled it to 1400 K in 9 ps and then to 100 K, and relaxed it. r²SCAN in our DFT code at 500 eV (PAW, Γ point, dipole correction) then relaxed it for up to 12 steps, towards 0.12 eV/Å. Atoms tagged 0 stayed where the potentials put them, and those tagged 2 moved as one body. The undoped stacks' and crystalline oxides' values were calculated beforehand in our DFT code, with the same PAW files. A threshold shift is the vacuum step of a blank, which is the same stack with a layer of HfO₂, less this stack's. The learned potential is poor for open 4f shells, so it melted Y in place of Ho, and only the DFT relaxation tells the two apart. There Ho is trivalent, with its 4f electrons held in the core, so their levels are left out of the gap. The blank's layer has as many cations as this one. What HSE06 adds to the blank is taken from a blank with eight. No cell was tested for whether bonds still join the silica to the hafnia.", "check_against_measurements": "At this dose the method failed its check. With La, Al and Y, mean shifts from the blank were 0.37 V off, where predicting no shift gives 0.29, though the three came out in the measured order. From the stack with no layer, which wasn't the check's zero, they were 0.20 V off. The measured values were interpolated or scaled from other doses, and the other elements and quantities are unchecked at this one. Measured with Al alone, in other stacks: +40 mV for each 10¹⁴/cm² (Suarez-Segovia et al., IEEE Electron Device Letters), and +0.12 V for 0.56 nm of its oxide (Zheng et al., IEEE Transactions on Electron Devices, 2022). No measured shift was compared for Ho.", "limits": "There is no silicon channel, gate metal or fixed charge, and the layer was put at the interface by hand. The potentials have no explicit long-range electrostatics. PET-MAD's energies favour large dipoles more than r²SCAN's do, so it probably exaggerates differences between layers. The slab's free faces can set its gap. The melt's height is fixed by an assumed volume for each oxide, which the added thickness mostly repeats.", "note": "This is one small glass. Its step scatters from glass to glass by 0.6 to 1.2 V, depending on the layer, so only the mean of many is a prediction. A state's shares are as our DFT code divides it among the atoms, and another division would give other shares.", "caution": "Some of these results are doubtful; see the notes after them.", "zero_of_the_shifts": "The blank only adds HfO₂ to HfO₂, which should shift nothing, yet its vacuum step lies 0.41 ± 0.05 V from that of the stack with no layer, for an unknown cause. So the zero of these shifts is unsure by about that much, and those from the blank were mostly more negative than the measured ones. This layer's mean shift is negative from the blank and positive from the stack with no layer, so the calculation doesn't show which way it moves a threshold.", "threshold_shift_of_all_cells_V": {"mean": -0.282, "standard_error": 0.087, "cells": 128, "mean_from_the_stack_with_no_layer": 0.128}, "r2SCAN": {"vacuum_step_hafnia_less_silica_eV": 1.222, "slab_gap_eV": 2.754, "highest_filled_state_shares": {"Si": 0.0, "O": 0.95, "Hf": 0.05, "Al": 0.0, "Ho": 0.0}, "lowest_empty_state_shares": {"Si": 0.22, "O": 0.67, "Hf": 0.0, "Al": 0.01, "Ho": 0.1}, "threshold_shift_V": -2.88, "largest_force_left_eV_per_angstrom": 0.098, "dopants": {"Al": {"effective_coordination_number": 4.09, "oxygen_bond_angstrom": 1.778, "share_of_its_oxygens_on_Si": 0.39, "share_of_its_oxygens_on_Hf": 0.22}, "Ho": {"effective_coordination_number": 4.49, "oxygen_bond_angstrom": 2.196, "share_of_its_oxygens_on_Si": 0.28, "share_of_its_oxygens_on_Hf": 0.48}}, "Si_O_Si_bridges": 42, "oxygens_on_one_Si": 12, "O_O_bonds": 0}, "structure_from_the_learned_potentials": {"cell_angstrom": [10.5, 10.5, 30.0], "elements": "Si O Si Si Si O O O O Si O O Si O O O O O Si O O Si O O Si Si O Si O Si O O O O Si O O Si O Si O O O Si Si O Si Si Si O Si O O O Si O O O O O O O O Si O O O O O Si O O Hf O Hf O O O O O O Hf O O O Hf Hf O Hf O O Hf Hf Hf O O Hf O Hf O O Hf Hf Hf O Hf O O O Hf O O Hf Hf Hf O O O O O O Hf O O Hf O O O O O O O O O O Hf O O Hf Hf O O O O Al O O O O O Ho O Al O Ho O O O Al O Al O O O O Ho Ho O O Ho Ho O Al Al", "tags": "000010011100010000011100110110011101101110000110110000111001101111001000221212122212212122222111211121122122221122122121122111222221111112111111111111111111111111111111111111", "positions_angstrom": [[8.664, 9.329, 6.296], [10.185, 8.838, 6.235], [7.684, 6.596, 6.149], [7.259, 2.282, 8.575], [7.483, 0.781, 12.732], [2.057, 10.131, 6.217], [5.978, 1.662, 7.782], [2.234, 0.508, 15.11], [3.557, 0.345, 12.164], [2.694, 2.309, 9.192], [9.453, 3.037, 5.303], [3.985, 9.291, 7.693], [4.941, 5.082, 6.323], [9.992, 10.029, 9.701], [10.035, 4.465, 7.552], [1.264, 8.725, 8.281], [8.048, 9.364, 7.816], [1.68, 3.224, 8.349], [7.469, 8.053, 8.616], [6.079, 0.823, 11.859], [3.61, 7.342, 9.639], [2.071, 0.524, 11.58], [6.226, 5.941, 5.806], [8.746, 0.332, 5.686], [5.128, 4.33, 9.252], [3.773, 6.412, 10.969], [8.416, 2.32, 7.46], [8.469, 10.212, 10.228], [4.051, 3.164, 9.457], [5.539, 1.998, 6.236], [4.389, 0.881, 5.965], [4.565, 5.999, 14.776], [0.34, 7.548, 10.48], [7.789, 1.115, 9.629], [3.386, 0.126, 7.007], [2.041, 1.802, 10.573], [0.289, 4.947, 9.949], [2.026, 5.938, 6.17], [8.51, 10.405, 11.833], [4.957, 10.138, 11.804], [6.661, 3.619, 9.393], [6.88, 1.986, 5.313], [7.811, 8.13, 5.548], [4.512, 8.522, 8.994], [0.859, 4.606, 8.466], [0.508, 9.176, 14.485], [0.824, 0.318, 14.381], [1.22, 8.806, 6.66], [4.137, 4.429, 14.485], [4.977, 5.299, 10.574], [9.922, 4.499, 5.923], [8.8, 5.603, 5.527], [1.813, 5.718, 7.771], [5.887, 7.891, 8.475], [0.649, 6.054, 11.072], [4.946, 3.837, 13.226], [5.384, 9.204, 13.08], [4.932, 5.23, 7.926], [3.539, 5.602, 5.704], [1.831, 9.626, 10.746], [1.004, 0.647, 12.754], [0.9, 5.006, 5.406], [4.862, 9.486, 10.304], [0.715, 8.969, 9.773], [7.806, 8.667, 10.09], [0.015, 6.017, 12.558], [4.967, 3.49, 6.012], [1.839, 7.519, 5.917], [2.267, 5.867, 11.268], [8.409, 1.913, 5.889], [7.998, 6.759, 7.764], [3.024, 1.074, 8.25], [6.29, 5.314, 23.172], [7.402, 3.564, 22.881], [5.091, 0.199, 20.504], [10.123, 0.061, 22.684], [0.567, 3.529, 19.018], [7.732, 1.815, 24.695], [5.894, 5.365, 20.964], [4.923, 1.811, 24.647], [10.122, 3.557, 22.68], [3.626, 0.061, 24.27], [6.203, 7.991, 15.065], [2.154, 0.06, 22.878], [7.403, 0.066, 22.882], [2.043, 8.709, 19.191], [1.038, 1.811, 23.161], [3.041, 3.895, 19.853], [1.04, 8.811, 23.163], [2.482, 8.812, 24.693], [2.481, 1.814, 24.686], [8.878, 3.561, 24.268], [1.04, 5.31, 23.162], [9.711, 3.524, 20.554], [8.15, 3.602, 19.006], [8.911, 0.007, 18.705], [6.291, 8.815, 23.17], [5.406, 4.54, 18.711], [9.891, 7.019, 20.549], [8.699, 5.312, 20.794], [4.874, 0.064, 22.687], [4.859, 7.298, 20.536], [1.777, 5.267, 19.092], [8.877, 0.063, 24.27], [7.734, 5.312, 24.697], [2.068, 1.992, 19.384], [10.176, 1.812, 24.64], [4.924, 5.312, 24.646], [2.152, 7.061, 22.88], [6.288, 1.814, 23.171], [6.898, 5.86, 16.968], [3.597, 1.561, 20.62], [3.626, 7.06, 24.272], [3.624, 3.561, 24.27], [10.036, 0.07, 20.505], [10.121, 7.06, 22.68], [4.924, 8.811, 24.643], [2.207, 8.905, 17.159], [2.481, 5.311, 24.692], [1.153, 0.063, 19.227], [8.795, 1.714, 20.534], [8.88, 7.061, 24.271], [7.734, 8.817, 24.697], [0.789, 5.414, 20.949], [4.916, 3.397, 20.392], [5.512, 2.075, 18.908], [4.873, 7.062, 22.687], [10.176, 5.309, 24.636], [4.873, 3.561, 22.688], [2.153, 3.563, 22.875], [10.176, 8.806, 24.639], [8.849, 8.826, 20.623], [0.875, 8.675, 20.979], [6.082, 8.854, 21.1], [6.194, 1.836, 21.142], [7.69, 8.808, 18.911], [0.682, 7.146, 18.786], [7.402, 7.065, 22.887], [7.554, 1.615, 18.768], [7.258, 5.424, 19.136], [0.736, 1.845, 21.072], [6.323, 10.3, 18.91], [6.04, 7.315, 18.957], [2.984, 1.584, 17.739], [9.516, 5.58, 14.117], [10.249, 4.295, 15.152], [8.981, 6.925, 15.107], [10.114, 1.163, 14.964], [7.944, 2.308, 12.902], [4.131, 7.099, 12.351], [4.882, 1.881, 16.862], [2.229, 5.054, 17.135], [6.027, 9.724, 14.764], [8.028, 4.827, 13.586], [4.664, 5.741, 17.164], [8.195, 8.557, 16.944], [2.532, 4.368, 14.349], [4.636, 3.796, 15.902], [3.125, 9.718, 15.855], [7.296, 0.269, 14.247], [4.786, 7.569, 13.97], [3.285, 6.705, 19.313], [3.745, 9.11, 20.143], [3.367, 8.406, 14.647], [1.039, 6.592, 15.218], [6.742, 3.979, 12.241], [1.713, 7.597, 13.554], [7.374, 1.964, 16.8], [8.627, 6.92, 18.916], [10.413, 8.1, 16.417], [8.662, 2.631, 15.125], [4.824, 10.354, 15.86], [7.505, 7.198, 16.017], [1.395, 4.875, 15.581]]}, "structure_after_r2SCAN": {"cell_angstrom": [10.5, 10.5, 30.0], "elements": "Si O Si Si Si O O O O Si O O Si O O O O O Si O O Si O O Si Si O Si O Si O O O O Si O O Si O Si O O O Si Si O Si Si Si O Si O O O Si O O O O O O O O Si O O O O O Si O O Hf O Hf O O O O O O Hf O O O Hf Hf O Hf O O Hf Hf Hf O O Hf O Hf O O Hf Hf Hf O Hf O O O Hf O O Hf Hf Hf O O O O O O Hf O O Hf O O O O O O O O O O Hf O O Hf Hf O O O O Al O O O O O Ho O Al O Ho O O O Al O Al O O O O Ho Ho O O Ho Ho O Al Al", "tags": "000010011100010000011100110110011101101110000110110000111001101111001000221212122212212122222111211121122122221122122121122111222221111112111111111111111111111111111111111111", "positions_angstrom": [[8.664, 9.329, 6.296], [10.185, 8.838, 6.235], [7.684, 6.596, 6.149], [7.259, 2.282, 8.575], [7.502, 0.899, 12.62], [2.057, 10.131, 6.217], [5.978, 1.662, 7.782], [2.264, 0.69, 14.835], [3.609, 0.396, 12.12], [2.734, 2.34, 9.176], [9.453, 3.037, 5.303], [3.985, 9.291, 7.693], [4.941, 5.082, 6.323], [10.022, 9.983, 9.708], [10.035, 4.465, 7.552], [1.264, 8.725, 8.281], [8.048, 9.364, 7.816], [1.68, 3.224, 8.349], [7.469, 8.053, 8.616], [6.114, 0.885, 11.722], [3.593, 7.338, 9.558], [2.135, 0.582, 11.521], [6.226, 5.941, 5.806], [8.746, 0.332, 5.686], [5.169, 4.351, 9.258], [3.777, 6.392, 10.876], [8.416, 2.32, 7.46], [8.5, 10.203, 10.216], [4.096, 3.183, 9.416], [5.539, 1.998, 6.236], [4.389, 0.881, 5.965], [4.703, 6.064, 14.491], [0.576, 7.568, 10.548], [7.82, 1.089, 9.575], [3.386, 0.126, 7.007], [2.091, 1.888, 10.563], [0.204, 4.997, 9.899], [2.026, 5.938, 6.17], [8.528, 10.44, 11.8], [5.005, 10.202, 11.72], [6.702, 3.646, 9.348], [6.88, 1.986, 5.313], [7.811, 8.13, 5.548], [4.512, 8.522, 8.994], [0.859, 4.606, 8.466], [0.488, 9.324, 14.43], [0.81, 0.443, 14.237], [1.22, 8.806, 6.66], [4.306, 4.486, 14.226], [5.08, 5.384, 10.522], [9.922, 4.499, 5.923], [8.8, 5.603, 5.527], [1.813, 5.718, 7.771], [5.887, 7.891, 8.475], [0.8, 6.005, 11.022], [5.173, 3.916, 12.989], [5.483, 9.21, 12.915], [4.932, 5.23, 7.926], [3.539, 5.602, 5.704], [1.952, 9.721, 10.62], [0.963, 0.618, 12.58], [0.9, 5.006, 5.406], [4.876, 9.531, 10.233], [0.792, 8.987, 9.785], [7.84, 8.643, 10.083], [0.221, 6.013, 12.502], [4.967, 3.49, 6.012], [1.839, 7.519, 5.917], [2.381, 5.585, 10.959], [8.409, 1.913, 5.889], [7.998, 6.759, 7.764], [3.024, 1.074, 8.25], [6.641, 5.518, 22.716], [7.753, 3.768, 22.426], [5.31, 0.423, 20.054], [10.474, 0.266, 22.228], [0.886, 3.708, 18.548], [8.084, 2.019, 24.24], [6.223, 5.586, 20.537], [5.275, 2.015, 24.192], [10.473, 3.761, 22.224], [3.977, 0.265, 23.815], [6.226, 8.031, 14.905], [2.505, 0.265, 22.423], [7.755, 0.27, 22.426], [2.314, 8.887, 18.833], [1.39, 2.015, 22.705], [3.347, 4.066, 19.389], [1.391, 9.015, 22.708], [2.833, 9.016, 24.238], [2.832, 2.018, 24.231], [9.229, 3.765, 23.813], [1.391, 5.514, 22.706], [10.053, 3.723, 20.119], [8.484, 3.782, 18.596], [9.091, 0.198, 18.374], [6.642, 9.02, 22.714], [5.741, 4.683, 18.348], [10.176, 7.21, 20.126], [9.014, 5.52, 20.347], [5.225, 0.268, 22.232], [5.162, 7.488, 20.102], [2.076, 5.446, 18.696], [9.228, 0.268, 23.815], [8.086, 5.516, 24.242], [2.365, 2.154, 18.962], [10.527, 2.016, 24.184], [5.276, 5.517, 24.191], [2.503, 7.265, 22.424], [6.639, 2.019, 22.715], [7.173, 5.915, 16.6], [3.851, 1.784, 20.275], [3.978, 7.264, 23.816], [3.975, 3.765, 23.815], [10.3, 0.268, 20.099], [10.472, 7.264, 22.224], [5.275, 9.015, 24.188], [2.236, 9.069, 16.832], [2.832, 5.515, 24.237], [1.403, 0.243, 18.851], [9.114, 1.935, 20.17], [9.231, 7.266, 23.816], [8.085, 9.022, 24.242], [1.099, 5.582, 20.518], [5.19, 3.605, 20.014], [5.686, 2.241, 18.561], [5.224, 7.266, 22.231], [10.527, 5.514, 24.181], [5.224, 3.766, 22.233], [2.504, 3.767, 22.42], [10.527, 9.011, 24.184], [9.15, 8.996, 20.239], [1.182, 8.844, 20.552], [6.441, 9.041, 20.582], [6.555, 2.01, 20.661], [7.847, 9.01, 18.623], [0.955, 7.296, 18.39], [7.753, 7.269, 22.432], [7.767, 1.819, 18.512], [7.576, 5.588, 18.711], [1.05, 2.067, 20.614], [6.506, 10.513, 18.432], [6.29, 7.461, 18.486], [3.298, 1.5, 17.387], [9.786, 5.706, 14.087], [10.475, 4.376, 15.076], [9.123, 7.104, 14.875], [10.128, 1.356, 14.734], [8.001, 2.419, 12.698], [3.939, 7.211, 12.216], [5.194, 1.956, 16.53], [2.591, 5.246, 16.76], [6.144, 9.759, 14.632], [8.299, 4.867, 13.567], [4.94, 5.855, 16.844], [8.258, 8.784, 16.604], [2.707, 4.406, 14.048], [4.828, 3.87, 15.631], [3.183, 9.958, 15.637], [7.3, 0.409, 14.122], [4.765, 7.676, 13.799], [3.582, 6.885, 18.904], [4.044, 9.295, 19.73], [3.376, 8.562, 14.444], [1.092, 6.66, 14.966], [7.006, 4.194, 12.154], [1.673, 7.871, 13.412], [7.529, 2.174, 16.535], [8.928, 7.154, 18.437], [10.484, 8.161, 16.339], [8.783, 2.898, 14.943], [4.901, 10.451, 15.602], [7.645, 7.356, 15.756], [1.641, 4.976, 15.315]]}, "notes_on_the_results": {"known_limit": "Where our DFT code holds a lanthanide's 4f shell in the core, it uses pslibrary's PAW files with an added f projector. That projector was set by agreement with VASP, so a repeat in VASP isn't wholly independent. "}, "run_times": ["melt and quench of 2 cells with the learned potential PET-MAD, 64 runs (174 atoms): 2,247 to 5,195 s each on 4 vCPUs (AMD EPYC, Intel Xeon).", "r²SCAN relaxation in our DFT code, 128 runs (174 atoms): 154 to 872 s each on 16 vCPUs (AMD EPYC, Intel Xeon).", "HSE06 single point in our DFT code, 4 runs (174 atoms): 819 to 1,365 s each on 16 vCPUs (AMD EPYC, Intel Xeon)."]}